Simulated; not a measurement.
{"formula": "LiTi2O4", "space_group": "Fd-3m", "property": "sound speeds, the Debye temperature, and rough estimates of the thermal conductivity", "method": {"name": "Christoffel's equation for sound, starting from the crystal as relaxed in r²SCAN+D3", "program": "dft", "run_in": "r²SCAN+D3", "by_quantity": ["Debye temperature, longitudinal speed of sound, transverse speed of sound: r²SCAN+D3, from the elastic constants"], "in_general": "The elastic constants, from strained cells in the ground state's own method, give the speeds and the Debye temperature. Cahill's model gives the conductivity of a glass, and Slack's formula a rough one for the crystal, with no scattering calculated and the anharmonicity guessed from Poisson's ratio. In our test on 51 measured crystals, with r²SCAN's elastic constants, Slack's was typically off by a factor of 2.6, either way. The ground state's own program gives the stresses. Our own scripts fit the elastic constants to them, and apply the published formulas.", "caveats": ["The ground state's runs didn't search the filling of the open d or f shell, so a state of lower energy, perhaps with a gap, may have been missed."]}, "values": {"longitudinal_sound_speed_of_a_polycrystal_in_km/s": 7.99, "shear_sound_speed_of_a_polycrystal_in_km/s": 4.42, "Debye_mean_of_the_sound_speeds_in_km/s": 4.91, "highest_sound_speed_in_any_direction_in_km/s": 8.35, "lowest_sound_speed_in_any_direction_in_km/s": 3.81, "acoustic_impedance_of_a_polycrystal_in_MRayl": 30.4, "Debye_temperature_from_the_elastic_constants_in_K": 669, "least_lattice_thermal_conductivity_at_300_K_by_Cahill's_model_in_W/(m_K)": 1.46, "lattice_thermal_conductivity_at_300_K_by_Slack's_formula_in_W/(m_K)": null}, "structure": {"origin_choice": 2, "cell": {"a": 8.351}, "sites": [["Li", "8a", 0.125, 0.125, 0.125], ["Ti", "16d", 0.5, 0.5, 0.5], ["O", "32e", 0.262, 0.262, 0.262]], "relaxed_in": "r²SCAN+D3", "starting_structure": "a measured one from the Crystallography Open Database"}, "notes_on_the_results": {"notes": ["Sound, from the elastic constants by the DFT code's r²SCAN+D3: in a polycrystal 7.99 km/s lengthwise and 4.42 in shear, from a bulk modulus of 143 GPa, a shear modulus of 74.4 GPa and a density of 3.80 g/cm³. Its acoustic impedance is 30.4 MRayl.", "The three waves' speeds in km/s are 7.55, 4.89 and 4.89 along a. Over all directions they range from 3.81 to 8.35.", "Debye temperature: 669 K, from a mean speed of 4.91 km/s, which is over the single crystal's directions and weights the slowest waves most.", "Cahill's model gives 1.46 W/(m K) at 300 K for the conductivity that its lattice would have as a glass, which is roughly the least that it could have.", "In r²SCAN+D3 it is a metal, whose electrons carry and scatter heat, so Slack's estimate is left out."]}, "run_times": {"this_calculation": ["r²SCAN+D3 relaxation in a fixed cell for the elastic constants, 3 runs (14 atoms, 12×12×12 k-mesh, spin-polarised): from 36 s (1 step) to 6.4 min (6 steps) on 16 vCPUs, summing to 10 min."]}}